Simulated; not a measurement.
{"formula": "GdTl3", "space_group": "Pm-3m", "property": "phonon-limited electrical resistivity", "method": {"name": "Harmonic phonons and their coupling to each spin's electrons by linear response in PBEsol, without spin–orbit coupling, and then the Boltzmann equation with the spins held in the ground state's order, whose result our own script scales to the converged plasma energies", "program": "dft", "known_error": "It leaves out magnons and disorder of the spins, and in our tests it gave 0.24 to 0.79 times the measured resistivities of seven magnets that are ordered at 300 K, and Fe's current a polarisation of 21%, against 77% measured in a film (arXiv:2412.20531), but no crystal in those tests has f electrons among its bands."}, "notes": ["The mesh of phonons stands for a supercell 13 Å wide.", "The resistivity that is given without an axis is the inverse of the conductivity's mean over directions, any mean free path is a mean too, and each plasma energy a root mean square.", "Magnons and disorder of the spins are left out. They add to the resistivity and mix the two spins' currents, the more so the nearer the ordering temperature is, which isn't calculated here. PBEsol treats the f electrons of Gd as ordinary band electrons, which is wrong where they are nearly localised. Spin–orbit coupling, which mixes the spins, is left out too, and may matter with Tl.", "A magnet's phonons are interpolated plainly, with no correction from the mesh for the Fermi surface, which can put λ a fifth or more off.", "These numbers are for spins that are held in order, which can itself make directions differ. If the real crystal orders only below 300 K, or not at all, then at 300 K its current isn't polarised, and any disordered moments may scatter more than the phonons do.", "It's in PBEsol since we don't run r²SCAN's linear response on magnets.", "The remaining notes are on the crystal's structure and ground state.", "r²SCAN can choose the wrong magnetic order in a metal."], "caution": "Some of these results are doubtful; see the notes after them.", "structure": {"cell": {"a": 4.749}, "sites": [["Gd", "1a", 0, 0, 0], ["Tl", "3c", 0, 0.5, 0.5]], "relaxed_in": "r²SCAN", "starting_structure": "a measured one from the Crystallography Open Database"}, "values": {"resistivity_300K_microohm_cm": 19, "resistivity_by_axis_300K_microohm_cm": {"a": 20, "b": 19, "c": 19}, "current_weighted_mean_free_path_300K_nm": 7.8, "size_of_the_currents_spin_polarisation_percent": 0, "carriers_by_spin": {"each": {"plasma_energy_eV": 3.6, "states_at_fermi_level_per_eV_per_atom": 0.34, "electron_phonon_coupling_lambda": 0.39, "transport_electron_phonon_coupling": 0.42}}}, "ground_state": {"method": "r²SCAN", "program": "dft", "energy_above_hull_meV_per_atom": 0, "magnetic_order": "antiferromagnetic"}, "notes_on_the_results": {"notes": ["The values aren't for the structure given, but for the one to which it relaxes again in PBEsol, where its volume is 3.5% smaller. The moments within its atoms' spheres are 3% below the ground state's.", "The two spins conduct alike along every direction, so the current isn't polarised.", "Any mean free path isn't scaled to the converged plasma energies, and its convergence wasn't checked. With an eighth of the points on the mesh for the Fermi surface, the resistivity differs by up to 26%. For a spin that carries much of the current, the density of states on the mesh for the Fermi surface is 7% below the converged one, so λ is probably about as much too low. The phonons' own mesh wasn't refined. At q = (0, 0.25, 0.25) and q = (0.5, 0.25, 0.25) in the reciprocal axes of the cell that is given, where a distortion would double the magnetic cell, the phonons are merely interpolated, so an instability there could be missed."]}, "run_times": {"this_property": ["PBEsol single point, 2 runs (8 atoms, spin-polarised): 7 s (48 k-points) and 14 s (432 k-points) on 4 vCPUs (AMD EPYC).", "PBEsol relaxation (8 atoms, 180 k-points, spin-polarised, 5 steps): 19 s on 4 vCPUs (AMD EPYC).", "PBEsol DFPT electron–phonon coupling with its ground state and Boltzmann resistivity (8 atoms, 216 k-points, 8-point q-mesh, 1,728-point fine k- and q-mesh, spin-polarised): 18 min on 60 vCPUs (Intel Xeon).", "Together these used 18 vCPU-hours."]}}